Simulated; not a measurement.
{"formula": "NbS2Cl2", "space_group": "C2/m", "property": "relaxed structure and ground state", "method": {"name": "vdW-DF3-opt2", "program": "VASP 6.6.1", "in_general": "The crystal is relaxed with density functional theory in VASP, a plane-wave PAW code, using vdW-DF3-opt2, a nonlocal van der Waals functional, with spin. DFT starts from a learned potential's guess (PET-MAD or PET-OMat) where that lies near the starting structure, and from the starting structure too where the guess goes far. A few collinear magnetic orders are tried wherever a moment survives, and the relaxation keeps the starting symmetry unless such an order lowers it. All this is at 0 K, for perfectly ordered crystals, without zero-point energy, spin–orbit coupling or a Hubbard U. VASP gives the energies, forces and stresses, and our own optimiser moves the atoms and the cell, with the stress corrected for the finite cutoff."}, "values": {"volume_Å3_per_atom": 21.32, "density_g_per_cm3": 3.55, "formation_energy_eV_per_atom": -1.197, "band_gap_eV": 1.3, "least_direct_gap_eV": 1.32, "magnetic_order": "none"}, "structure": {"cell": {"a": 6.226, "b": 11.101, "c": 6.597, "beta": 110.76}, "sites": [["Nb", "4g", 0, 0.1296, 0], ["S", "4i", 0.1512, 0, 0.3301], ["S", "4i", 0.3477, 0, 0.1417], ["Cl", "8j", 0.2235, 0.2076, 0.7665]], "relaxed_in": "vdW-DF3-opt2", "starting_structure": "a measured one from the Crystallography Open Database", "before_relaxation": {"space_group": "C2/m", "cell": {"a": 6.278, "b": 11.091, "c": 6.693, "beta": 111.06}, "sites": [["Nb", "4g", 0, 0.1295, 0], ["S", "4i", 0.1468, 0, 0.3242], ["S", "4i", 0.3441, 0, 0.1477], ["Cl", "8j", 0.2214, 0.2077, 0.7653]]}}, "measured": ["Measured at an unlisted temperature: a = 6.278 Å, b = 11.091 Å, c = 6.693 Å and β = 111.06° (Rijnsdorp et al., Journal of Solid State Chemistry 30, 365, 1979; COD 1522781). The relaxed volume is 2.0% smaller. In the measured cell, the relaxed fractional coordinates put every atom within 0.06 Å of its measured place."], "notes_on_the_results": {"notes": ["Relaxed NbS₂Cl₂: space group C2/m, 10 atoms in the primitive cell, 21.32 Å³ per atom, 3.55 g/cm³", "Neighbours: Nb has 4 S (2 at 2.49 and 2 at 2.50 Å), 4 Cl (2 at 2.56 and 2 at 2.59 Å) and 1 Nb at 2.88 Å. S1 has 1 S at 2.03 Å and 2 Nb at 2.50 Å. S2 has 1 S at 2.03 Å and 2 Nb at 2.49 Å. Cl has 2 Nb at 2.56 and 2.59 Å (105° apart).", "The strongest bonds, judged by their lengths, form layers, and the shortest contact between those is S–S at 3.40 Å.", "Formation energy: −1.197 eV per atom, from bcc Nb (space group Im-3m), orthorhombic S₈ (space group Fddd) and Cl₂ molecules.", "Magnetism: no moments survive from a start with parallel spins.", "Band gap (vdW-DF3-opt2): 1.30 eV, indirect, from the zone-boundary point k = (0, 1, 0.5) to a point near k = (0.14, 1, 0.3). At their nearest, the two edges' k-points lie 0.21 Å⁻¹ apart. The least direct gap is 1.32 eV, at the zone-boundary point k = (0, 1, 0.5). Here k is in the reciprocal axes of the conventional cell."]}, "run_times": {"this_calculation": ["VASP, vdW-DF3-opt2 single point (10 atoms, 3×3×3 k-mesh, spin-polarised, light settings): 63 s on 16 vCPUs (AMD EPYC).", "The learned potential PET-OMat, finite-difference Hessian to precondition DFT's relaxation, 3 runs (10 atoms): 8 to 9 s each on 4 vCPUs (Intel Xeon), summing to 25 s.", "VASP, vdW-DF3-opt2 relaxation, 3 runs (10 atoms): from 1.8 min (3×3×3 k-mesh, 3 steps) to 4.2 min (3×3×3 k-mesh, 6 steps) on 16 vCPUs, summing to 9.1 min.", "VASP, vdW-DF3-opt2 single point with band energies (10 atoms, 48 k-points, bands at 187 k-points): 2.8 min on 16 vCPUs (AMD EPYC).", "Together these used 3.5 vCPU-hours."]}}